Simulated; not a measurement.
{"material": "amorphous La₀.₇Sc₀.₃O₁.₅ on InGaAs₂", "family": "amorphous insulators on silicon, germanium and other cubic channels", "design": {"channel": "InGaAs2", "host": "La", "guest": "Sc", "share": 0.3, "nitrogen": 0}, "what": "one cell of amorphous La₀.₇Sc₀.₃O₁.₅", "formula": "La28Sc12O60", "method": "Quenched from the melt with the learned potential PET-MAD, which also gave the vibrations, and relaxed with its cell in r²SCAN (our DFT code). The gap with vibrations is from one snapshot, so its difference from the gap at rest is noisy. A gap is at Γ. It passes over one filled level for every 20 anions, and up to as many empty ones that are spread over fewer than ten atoms. The optical permittivity is from r²SCAN in VASP.", "check_against_measurements": {"summary": "This method failed its check, against internal photoemission from one group on 12 channels and photoemission from seven groups on silicon. Between channels, a change in the insulator's conduction edge over the channel's valence edge was 0.68 eV off (root mean square), where 0.5 was allowed and predicting no change gives 0.70. A change of insulator was 0.69 eV off for electrons, against 0.64, and 0.87 for holes, against 0.92. Without silica, both were about twice as far off as predicting no change. Against internal photoemission, the conduction edges of insulators other than silica lay 0.5 eV too low on silicon, on average, and 0.5 eV too high on germanium. Barriers for holes were 0.7 eV too high on average, and Al₂O₃'s and HfO₂'s on silicon 0.9 to 2.3 eV too high. Nine of the alloy channels weren't compared, SiGe among them. The channel's gap, which the barrier for electrons subtracts, is unchecked, as are the density, the permittivity and the bonds.", "properties": {}}, "caveats": ["By our own rule, a cell is partly crystallised if its cations' strongest Bragg peak is over half a perfect crystal's. Glassy ones have 0.15 to 0.4 of it, and some lie between.", "The hybrid's gaps of these glasses can miss those of real films by about 2 eV either way. Silica's is 9.9 eV against a measured 8.9 (Afanas'ev and Stesmans, 2000)."], "quench_ps": 13.8, "partly_crystallised": false, "density_g_cm3": 5.379, "optical_permittivity_zz": 4.078, "gap_ev": {"r2scan": 3.697, "hse06": 4.707, "dielectric_dependent_pbe0": 5.402, "dielectric_dependent_pbe0_with_vibrations": 5.216}, "cations": {"La": {"anions_around": 6.179, "median_bond_angstrom": 2.447}, "Sc": {"anions_around": 5.333, "median_bond_angstrom": 2.088}}, "largest_force_left_ev_angstrom": 0.041, "structure_from_learned_potential": {"lattice_angstrom": [[11.819, 0.0, 0.0], [0.0, 11.819, 0.0], [0.0, 0.0, 11.819]], "sites_fractional": [["O", 0.1865, 0.0997, 0.4131], ["La", 0.1343, 0.0271, 0.2381], ["La", 0.6415, 0.0048, 0.4833], ["O", 0.816, 0.8308, 0.2771], ["La", 0.2524, 0.6842, 0.2505], ["O", 0.4535, 0.5407, 0.9734], ["Sc", 0.0886, 0.5264, 0.001], ["La", 0.3804, 0.9033, 0.0468], ["O", 0.102, 0.4063, 0.1347], ["Sc", 0.4472, 0.427, 0.6498], ["La", 0.3044, 0.3616, 0.1083], ["O", 0.5717, 0.8638, 0.6158], ["O", 0.0583, 0.154, 0.8381], ["O", 0.3484, 0.3248, 0.7609], ["O", 0.3366, 0.9904, 0.2333], ["La", 0.9767, 0.8692, 0.489], ["O", 0.3782, 0.8043, 0.8756], ["O", 0.5561, 0.433, 0.1453], ["La", 0.0162, 0.1741, 0.5012], ["O", 0.117, 0.5667, 0.3413], ["O", 0.2501, 0.2045, 0.9941], ["La", 0.4941, 0.4322, 0.3581], ["O", 0.3422, 0.4252, 0.5028], ["O", 0.2946, 0.9641, 0.6188], ["O", 0.5843, 0.5161, 0.567], ["O", 0.3175, 0.7181, 0.4415], ["O", 0.8901, 0.3495, 0.1984], ["O", 0.7834, 0.6444, 0.6025], ["O", 0.4546, 0.0795, 0.4338], ["La", 0.1468, 0.3344, 0.785], ["Sc", 0.4923, 0.5944, 0.1293], ["Sc", 0.8223, 0.3973, 0.8489], ["O", 0.6917, 0.3837, 0.3499], ["O", 0.5203, 0.8563, 0.3947], ["O", 0.5098, 0.2846, 0.5698], ["O", 0.9828, 0.4151, 0.9072], ["Sc", 0.0792, 0.8042, 0.9752], ["O", 0.0215, 0.0822, 0.0771], ["La", 0.9655, 0.7162, 0.2343], ["Sc", 0.3849, 0.1977, 0.8661], ["O", 0.0952, 0.4853, 0.6735], ["O", 0.9534, 0.0767, 0.331], ["O", 0.1002, 0.8458, 0.3173], ["La", 0.3224, 0.6209, 0.85], ["La", 0.3306, 0.2216, 0.4984], ["O", 0.8021, 0.5701, 0.848], ["Sc", 0.1694, 0.0404, 0.7054], ["La", 0.3281, 0.9261, 0.4273], ["La", 0.7473, 0.751, 0.9344], ["O", 0.5652, 0.6221, 0.3225], ["La", 0.8501, 0.9801, 0.1441], ["Sc", 0.5607, 0.4082, 0.961], ["O", 0.6722, 0.0523, 0.2975], ["La", 0.6182, 0.8026, 0.2438], ["O", 0.5483, 0.9963, 0.0822], ["O", 0.66, 0.661, 0.0969], ["La", 0.7413, 0.4799, 0.1709], ["Sc", 0.0137, 0.438, 0.2871], ["O", 0.0196, 0.0096, 0.6214], ["O", 0.2918, 0.0508, 0.8373], ["O", 0.3568, 0.5257, 0.2167], ["O", 0.5292, 0.1121, 0.8006], ["La", 0.4879, 0.1147, 0.2383], ["La", 0.6702, 0.2492, 0.6695], ["O", 0.7294, 0.379, 0.9907], ["O", 0.8807, 0.5538, 0.3043], ["La", 0.4421, 0.9337, 0.7474], ["O", 0.1032, 0.6629, 0.8778], ["La", 0.7971, 0.2126, 0.3193], ["La", 0.6569, 0.131, 0.9659], ["Sc", 0.7309, 0.7951, 0.6579], ["La", 0.9058, 0.0127, 0.8002], ["La", 0.8019, 0.4828, 0.4822], ["La", 0.4986, 0.691, 0.5143], ["O", 0.049, 0.7143, 0.5727], ["O", 0.1832, 0.9164, 0.0572], ["O", 0.7889, 0.1605, 0.1127], ["O", 0.7939, 0.4126, 0.6757], ["La", 0.9695, 0.6315, 0.7303], ["O", 0.9255, 0.8023, 0.05], ["O", 0.5833, 0.4187, 0.7864], ["La", 0.9502, 0.2599, 0.0418], ["O", 0.7977, 0.9019, 0.5455], ["O", 0.1129, 0.6679, 0.1019], ["O", 0.9616, 0.3514, 0.4243], ["O", 0.0775, 0.9319, 0.8528], ["La", 0.1978, 0.5718, 0.5294], ["O", 0.1708, 0.1972, 0.6308], ["O", 0.7718, 0.9662, 0.9515], ["O", 0.4844, 0.2607, 0.992], ["O", 0.8553, 0.8141, 0.7735], ["Sc", 0.1509, 0.0647, 0.9526], ["O", 0.2246, 0.463, 0.9396], ["O", 0.3829, 0.2775, 0.2852], ["Sc", 0.6752, 0.5543, 0.72], ["O", 0.6309, 0.709, 0.7766], ["O", 0.4244, 0.751, 0.1541], ["O", 0.7989, 0.2113, 0.8335], ["O", 0.7741, 0.1705, 0.5213], ["O", 0.3725, 0.5909, 0.6659]]}, "structure_after_r2scan": {"lattice_angstrom": [[11.673, -0.16, 0.057], [-0.16, 11.89, 0.071], [0.057, 0.071, 11.99]], "sites_fractional": [["O", 0.1832, 0.0918, 0.4173], ["La", 0.1336, 0.026, 0.2418], ["La", 0.6402, 0.0023, 0.4825], ["O", 0.8325, 0.8324, 0.2776], ["La", 0.2606, 0.6828, 0.2537], ["O", 0.4641, 0.5544, 0.9641], ["Sc", 0.0955, 0.529, 0.0003], ["La", 0.3799, 0.899, 0.0538], ["O", 0.1045, 0.4099, 0.1341], ["Sc", 0.4444, 0.4223, 0.6476], ["La", 0.3094, 0.3622, 0.1048], ["O", 0.5717, 0.8729, 0.6284], ["O", 0.0504, 0.1561, 0.8453], ["O", 0.3446, 0.3257, 0.7612], ["O", 0.3354, 0.9803, 0.2401], ["La", 0.9764, 0.8664, 0.4873], ["O", 0.3779, 0.8098, 0.879], ["O", 0.5538, 0.439, 0.1389], ["La", 0.0095, 0.1718, 0.503], ["O", 0.1197, 0.567, 0.3403], ["O", 0.2414, 0.2115, 0.9919], ["La", 0.4889, 0.4336, 0.3557], ["O", 0.339, 0.4206, 0.5018], ["O", 0.2902, 0.9655, 0.622], ["O", 0.5853, 0.5097, 0.5691], ["O", 0.3209, 0.709, 0.4441], ["O", 0.8917, 0.3478, 0.1991], ["O", 0.7832, 0.6443, 0.6015], ["O", 0.4523, 0.0753, 0.4359], ["La", 0.145, 0.3331, 0.7868], ["Sc", 0.4979, 0.5985, 0.1169], ["Sc", 0.8256, 0.3939, 0.847], ["O", 0.6859, 0.3769, 0.3451], ["O", 0.5218, 0.8492, 0.406], ["O", 0.5049, 0.2809, 0.5727], ["O", 0.985, 0.4164, 0.9115], ["Sc", 0.0828, 0.8046, 0.9719], ["O", 0.0198, 0.0793, 0.0796], ["La", 0.9724, 0.7161, 0.2287], ["Sc", 0.3845, 0.203, 0.8667], ["O", 0.0961, 0.4878, 0.6805], ["O", 0.9536, 0.0813, 0.3316], ["O", 0.1065, 0.844, 0.3194], ["La", 0.3255, 0.6253, 0.8435], ["La", 0.3274, 0.215, 0.4997], ["O", 0.8012, 0.5674, 0.848], ["Sc", 0.1637, 0.0389, 0.7064], ["La", 0.3254, 0.9186, 0.4333], ["La", 0.7455, 0.7458, 0.9311], ["O", 0.5895, 0.6175, 0.3509], ["La", 0.8449, 0.9786, 0.1372], ["Sc", 0.5627, 0.4163, 0.9538], ["O", 0.6699, 0.0441, 0.2924], ["La", 0.6319, 0.785, 0.2663], ["O", 0.5177, 0.0335, 0.0646], ["O", 0.67, 0.6589, 0.1033], ["La", 0.7427, 0.4726, 0.1677], ["Sc", 0.0132, 0.4384, 0.2883], ["O", 0.0107, 0.0081, 0.6247], ["O", 0.2872, 0.0594, 0.8351], ["O", 0.3638, 0.5291, 0.2146], ["O", 0.53, 0.124, 0.7992], ["La", 0.4844, 0.1134, 0.2407], ["La", 0.6696, 0.2494, 0.6663], ["O", 0.7282, 0.3734, 0.986], ["O", 0.8812, 0.5526, 0.299], ["La", 0.4384, 0.9463, 0.7521], ["O", 0.1056, 0.6646, 0.8765], ["La", 0.7978, 0.2092, 0.3169], ["La", 0.6557, 0.1454, 0.9654], ["Sc", 0.7292, 0.7934, 0.6577], ["La", 0.9013, 0.0152, 0.8045], ["La", 0.7893, 0.4885, 0.4763], ["La", 0.5007, 0.6893, 0.5294], ["O", 0.0493, 0.711, 0.5694], ["O", 0.1829, 0.9217, 0.0548], ["O", 0.7908, 0.1608, 0.1114], ["O", 0.7965, 0.4151, 0.6743], ["La", 0.972, 0.6316, 0.7292], ["O", 0.9261, 0.798, 0.0437], ["O", 0.5812, 0.4149, 0.7838], ["La", 0.962, 0.2612, 0.0465], ["O", 0.7907, 0.8868, 0.5298], ["O", 0.1247, 0.6727, 0.0979], ["O", 0.9601, 0.3511, 0.4233], ["O", 0.0762, 0.9348, 0.8518], ["La", 0.1952, 0.5658, 0.5276], ["O", 0.1647, 0.1967, 0.6327], ["O", 0.7606, 0.9649, 0.954], ["O", 0.4783, 0.2752, 0.9879], ["O", 0.8503, 0.8175, 0.7714], ["Sc", 0.149, 0.066, 0.9531], ["O", 0.2322, 0.4686, 0.9402], ["O", 0.3807, 0.276, 0.282], ["Sc", 0.6785, 0.5493, 0.7186], ["O", 0.6275, 0.6997, 0.7705], ["O", 0.4433, 0.7521, 0.1619], ["O", 0.7969, 0.2138, 0.8263], ["O", 0.7752, 0.1654, 0.5213], ["O", 0.371, 0.5867, 0.6628]]}, "run_times": ["r²SCAN and HSE06 on the channel's crystal in our DFT code (8 atoms): 279 s on 16 vCPUs (AMD EPYC).", "melt, quench and vibrations of the glass with PET-MAD, 6 runs (100 atoms): 1,691 to 1,967 s each on 4 vCPUs (AMD EPYC).", "r²SCAN relaxation of the glass in our DFT code, 6 runs (100 atoms): 163 to 811 s each on 16 vCPUs (AMD EPYC, Intel Xeon).", "levels of the glass in our DFT code, once with HSE06 and twice with dielectric-dependent PBE0, 6 runs (100 atoms): 260 to 1,423 s each on 16 vCPUs (AMD EPYC, Intel Xeon).", "melt and quench of the insulator on the channel with PET-MAD, 10 runs (225 atoms): 645 to 1,132 s each on 16 vCPUs (AMD EPYC, Intel Xeon).", "r²SCAN relaxation of the stack in our DFT code, 10 runs (225 atoms): 244 to 1,208 s each on 16 vCPUs (AMD EPYC, Intel Xeon)."]}